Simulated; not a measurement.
{"material": "amorphous SiO₂/largely crystalline HfO₂ with an oxide layer of 50% Mg and 50% Sc", "family": "dipole layers between amorphous silica and largely crystalline hafnia", "design": {"dopant": "Sc", "codopant": "Mg", "share": 50}, "added_cations_1e14_per_cm2": {"Mg": 3.63, "Sc": 3.63}, "method": "Learned potentials made this structure. NEP89 quenched the two films, and PET-MAD relaxed them, and then, with every mass set to 25 u, melted the middle of the stack at 5000 K, held it at 3200 K for 4.5 ps, cooled it to 1400 K in 9 ps and then to 100 K, and relaxed it. r²SCAN at 500 eV (PAW, Γ point, dipole correction) then relaxed it for up to 12 steps, towards 0.12 eV/Å. Atoms tagged 0 stayed where the potentials put them, and those tagged 2 moved as one body. The undoped stacks' and crystalline oxides' values were calculated beforehand in the DFT code, with the same PAW files. A threshold shift is the vacuum step of a blank, which is the same stack with a layer of HfO₂, less this stack's.", "check_against_measurements": "This method missed its check: for six elements, differences between mean shifts were 0.32 V off, where 0.25 was allowed and predicting no change gives 0.44. That supports a large change's direction, and not its size. The other quantities are unchecked. Measured with Sc alone, in other stacks: −0.05 V for a whole film of its oxide, with fixed charge taken out (Adachi et al., ECS Transactions 11(4), 157, 2007).", "limits": "There is no silicon channel, gate metal or fixed charge, and the layer was put at the interface by hand. The potentials have no explicit long-range electrostatics. PET-MAD's energies favour large dipoles more than r²SCAN's do, so it probably exaggerates differences between layers. The slab's free faces can set its gap. The melt's height is fixed by an assumed volume for each oxide, which the added thickness mostly repeats.", "note": "This is one small glass. Its step scatters from glass to glass by 0.6 to 1.2 V, depending on the layer, so only the mean of many is a prediction. A state's shares are as the DFT code divides it among the atoms, and another division would give other shares.", "zero_of_the_shifts": "The blank only adds HfO₂ to HfO₂, which should shift nothing, yet its vacuum step lies 0.26 ± 0.05 V from that of the stack with no layer, for an unknown cause. So the zero of these shifts is unsure by about that much, and those from the blank were mostly more negative than the measured ones.", "threshold_shift_of_all_cells_V": {"mean": -0.277, "standard_error": 0.072, "cells": 128, "mean_from_the_stack_with_no_layer": -0.012}, "r2SCAN": {"vacuum_step_hafnia_less_silica_eV": -1.17, "slab_gap_eV": 4.337, "highest_filled_state_shares": {"O": 0.93, "Si": 0.01, "Hf": 0.03, "Mg": 0.0, "Sc": 0.02}, "lowest_empty_state_shares": {"O": 0.4, "Si": 0.0, "Hf": 0.57, "Mg": 0.0, "Sc": 0.03}, "threshold_shift_V": -0.379, "largest_force_left_eV_per_angstrom": 0.105, "dopants": {"Mg": {"effective_coordination_number": 4.01, "oxygen_bond_angstrom": 2.018, "share_of_its_oxygens_on_Si": 0.44, "share_of_its_oxygens_on_Hf": 0.81}, "Sc": {"effective_coordination_number": 4.73, "oxygen_bond_angstrom": 2.066, "share_of_its_oxygens_on_Si": 0.58, "share_of_its_oxygens_on_Hf": 0.58}}, "Si_O_Si_bridges": 39, "oxygens_on_one_Si": 18, "O_O_bonds": 0}, "structure_from_the_learned_potentials": {"cell_angstrom": [10.5, 10.5, 28.0], "elements": "O O Si O O O O O O O Si O O O Si Si O O Si Si O O Si Si O O Si O Si Si O Si Si Si Si Si O Si Si O Si O Si O O O O O Si O O O O O O Si O O O O O O O Si O O Si O O O O O Hf O O Hf O O O O O Hf Hf Hf O Hf O O O O Hf O O O Hf O O Hf Hf O O O O O O O Hf O O O Hf Hf Hf O O O O O O O O Hf O O O Hf Hf Hf O Hf O Hf O O Hf O O O O Hf Hf Hf O O Mg O Mg Mg O O Mg O O O O O Sc Sc O Sc Sc O", "tags": "010111010010110100001001011111000111000000000101000011110111110111111000211212212211112222212211112211211212211121122121221121121222211211221221111111111111111111", "positions_angstrom": [[8.918, 8.432, 8.216], [2.793, 10.41, 12.232], [9.775, 1.052, 6.983], [6.843, 9.369, 9.563], [9.31, 9.455, 10.444], [5.339, 0.379, 11.01], [4.837, 8.443, 7.814], [10.359, 6.02, 12.851], [6.283, 1.078, 8.43], [0.777, 1.049, 6.395], [9.992, 2.531, 15.392], [5.702, 6.305, 5.386], [10.359, 6.028, 10.259], [4.736, 6.473, 9.793], [7.134, 6.383, 6.258], [3.39, 5.019, 15.54], [3.78, 4.45, 5.131], [2.109, 9.531, 5.27], [1.842, 8.138, 6.112], [5.511, 2.351, 7.785], [6.835, 2.107, 17.492], [2.535, 3.349, 7.085], [4.111, 5.93, 5.782], [9.4, 4.65, 10.211], [6.579, 3.515, 7.562], [6.733, 10.052, 17.227], [9.462, 0.541, 10.127], [2.807, 4.517, 9.47], [6.48, 10.038, 15.557], [8.237, 8.519, 9.659], [4.159, 5.885, 7.406], [8.142, 3.76, 7.284], [2.794, 3.078, 8.654], [1.051, 2.36, 10.878], [2.464, 8.729, 12.6], [0.758, 6.507, 11.59], [8.94, 2.442, 6.683], [2.239, 0.499, 5.969], [9.228, 8.556, 6.626], [8.087, 7.658, 5.856], [5.133, 6.892, 8.249], [8.111, 5.044, 6.259], [3.501, 2.99, 5.82], [4.367, 2.756, 8.853], [4.866, 2.257, 6.31], [0.104, 1.053, 11.13], [2.849, 6.98, 5.463], [8.221, 4.759, 11.371], [3.508, 9.333, 8.144], [3.264, 0.193, 7.25], [6.653, 6.576, 7.8], [2.259, 8.384, 7.681], [7.776, 7.174, 10.347], [2.354, 8.458, 14.138], [2.129, 2.599, 12.021], [4.0, 9.948, 11.164], [0.204, 7.961, 6.168], [1.183, 8.108, 11.779], [7.936, 1.127, 10.428], [8.699, 1.497, 15.6], [3.975, 8.437, 11.847], [4.728, 5.92, 15.032], [8.663, 4.085, 8.795], [6.571, 0.415, 9.892], [3.433, 9.79, 9.662], [10.46, 3.535, 10.67], [3.573, 5.4, 10.58], [1.792, 2.111, 9.416], [5.993, 1.066, 15.325], [9.102, 10.183, 6.374], [2.8, 1.732, 5.038], [9.939, 0.973, 8.603], [10.361, 7.931, 22.536], [5.021, 7.798, 19.155], [8.793, 2.554, 18.969], [6.86, 2.683, 22.538], [1.73, 5.086, 19.161], [1.613, 3.976, 22.91], [3.36, 1.208, 21.148], [1.943, 5.693, 15.59], [10.359, 9.182, 20.952], [3.36, 2.682, 22.536], [7.204, 2.965, 15.557], [10.292, 8.923, 18.798], [1.572, 10.298, 19.15], [8.54, 6.172, 17.393], [8.611, 1.537, 22.962], [3.36, 6.459, 21.15], [6.862, 6.458, 21.15], [8.609, 9.226, 22.91], [8.611, 5.346, 21.437], [8.535, 7.74, 18.788], [10.361, 6.46, 21.146], [1.609, 1.535, 22.96], [5.094, 1.065, 17.787], [6.596, 7.196, 17.122], [3.205, 7.541, 17.206], [10.469, 3.666, 18.83], [3.361, 7.932, 22.537], [5.11, 1.536, 22.962], [1.629, 2.524, 18.954], [10.326, 7.575, 17.012], [10.36, 1.209, 21.149], [3.496, 3.695, 14.577], [6.833, 6.479, 13.145], [5.111, 6.786, 22.962], [6.434, 7.203, 14.996], [6.86, 9.181, 20.953], [10.36, 3.933, 20.956], [8.571, 10.242, 19.295], [6.742, 8.748, 18.874], [1.777, 1.001, 17.375], [6.862, 7.931, 22.537], [1.456, 7.76, 19.049], [10.287, 5.058, 17.406], [5.106, 3.976, 22.91], [8.607, 3.978, 22.912], [2.329, 5.955, 11.458], [6.861, 1.209, 21.15], [5.199, 5.005, 19.268], [8.613, 6.785, 22.962], [5.11, 0.095, 21.437], [8.356, 6.527, 15.3], [3.471, 2.185, 17.323], [3.36, 3.932, 20.952], [3.424, 3.644, 18.84], [6.897, 3.674, 18.891], [1.609, 0.096, 21.435], [7.193, 4.524, 17.001], [5.11, 5.346, 21.438], [5.11, 9.226, 22.91], [8.609, 0.097, 21.437], [6.86, 3.931, 20.954], [5.108, 2.5, 19.218], [3.254, 8.792, 18.878], [1.608, 9.226, 22.908], [10.23, 10.176, 17.161], [8.464, 5.099, 19.27], [3.36, 9.18, 20.953], [10.36, 2.682, 22.538], [1.47, 6.358, 17.446], [1.61, 5.346, 21.438], [1.609, 6.786, 22.962], [5.208, 10.313, 19.344], [9.584, 8.833, 15.675], [7.744, 9.165, 14.993], [4.956, 4.511, 13.464], [4.89, 6.35, 17.811], [0.152, 2.397, 16.913], [2.196, 0.586, 15.448], [3.277, 9.166, 15.632], [0.497, 2.313, 14.214], [3.534, 10.14, 17.392], [9.075, 3.85, 15.071], [6.677, 3.861, 13.952], [5.282, 8.97, 15.185], [8.663, 5.292, 13.541], [8.66, 1.001, 17.726], [4.734, 4.861, 11.588], [2.354, 1.95, 13.879], [6.586, 5.969, 11.226], [3.693, 4.825, 17.163]]}, "structure_after_r2SCAN": {"cell_angstrom": [10.5, 10.5, 28.0], "elements": "O O Si O O O O O O O Si O O O Si Si O O Si Si O O Si Si O O Si O Si Si O Si Si Si Si Si O Si Si O Si O Si O O O O O Si O O O O O O Si O O O O O O O Si O O Si O O O O O Hf O O Hf O O O O O Hf Hf Hf O Hf O O O O Hf O O O Hf O O Hf Hf O O O O O O O Hf O O O Hf Hf Hf O O O O O O O O Hf O O O Hf Hf Hf O Hf O Hf O O Hf O O O O Hf Hf Hf O O Mg O Mg Mg O O Mg O O O O O Sc Sc O Sc Sc O", "tags": "010111010010110100001001011111000111000000000101000011110111110111111000211212212211112222212211112211211212211121122121221121121222211211221221111111111111111111", "positions_angstrom": [[8.918, 8.432, 8.216], [2.824, 10.344, 12.212], [9.775, 1.052, 6.983], [6.858, 9.363, 9.572], [9.319, 9.45, 10.45], [5.365, 0.372, 11.014], [4.837, 8.443, 7.814], [10.444, 5.968, 12.729], [6.283, 1.078, 8.43], [0.777, 1.049, 6.395], [10.182, 2.216, 15.076], [5.702, 6.305, 5.386], [10.457, 5.979, 10.139], [4.742, 6.464, 9.778], [7.134, 6.383, 6.258], [3.545, 4.717, 15.249], [3.78, 4.45, 5.131], [2.109, 9.531, 5.27], [1.842, 8.138, 6.112], [5.511, 2.351, 7.785], [7.006, 1.763, 17.152], [2.535, 3.349, 7.085], [4.111, 5.93, 5.782], [9.512, 4.605, 10.136], [6.579, 3.515, 7.562], [6.911, 9.727, 16.885], [9.48, 0.53, 10.119], [2.781, 4.517, 9.436], [6.676, 9.736, 15.215], [8.251, 8.512, 9.663], [4.159, 5.885, 7.406], [8.142, 3.76, 7.284], [2.794, 3.078, 8.654], [1.127, 2.294, 10.802], [2.475, 8.632, 12.481], [0.838, 6.457, 11.479], [8.94, 2.442, 6.683], [2.239, 0.499, 5.969], [9.228, 8.556, 6.626], [8.087, 7.658, 5.856], [5.133, 6.892, 8.249], [8.111, 5.044, 6.259], [3.501, 2.99, 5.82], [4.367, 2.756, 8.853], [4.866, 2.257, 6.31], [0.146, 1.026, 11.102], [2.849, 6.98, 5.463], [8.336, 4.661, 11.275], [3.508, 9.333, 8.144], [3.264, 0.193, 7.25], [6.653, 6.576, 7.8], [2.259, 8.384, 7.681], [7.83, 7.15, 10.332], [2.274, 8.263, 13.988], [2.313, 2.513, 11.827], [4.045, 9.921, 11.14], [0.204, 7.961, 6.168], [1.231, 8.076, 11.568], [7.957, 1.124, 10.428], [8.902, 1.176, 15.278], [4.016, 8.399, 11.786], [4.89, 5.624, 14.809], [8.663, 4.085, 8.795], [6.594, 0.414, 9.888], [3.444, 9.8, 9.657], [10.569, 3.501, 10.612], [3.619, 5.347, 10.533], [1.791, 2.046, 9.312], [6.223, 0.758, 14.938], [9.102, 10.183, 6.374], [2.8, 1.732, 5.038], [9.939, 0.973, 8.603], [10.551, 7.54, 22.197], [5.189, 7.434, 18.85], [8.981, 2.185, 18.612], [7.05, 2.292, 22.2], [1.902, 4.71, 18.848], [1.803, 3.585, 22.572], [3.55, 0.817, 20.81], [2.101, 5.395, 15.231], [10.549, 8.791, 20.614], [3.55, 2.29, 22.198], [7.393, 2.631, 15.231], [10.48, 8.567, 18.456], [1.751, 9.926, 18.835], [8.74, 5.828, 17.105], [8.801, 1.146, 22.624], [3.55, 6.068, 20.812], [7.052, 6.067, 20.812], [8.799, 8.835, 22.572], [8.801, 4.954, 21.099], [8.727, 7.382, 18.482], [10.551, 6.069, 20.808], [1.799, 1.144, 22.622], [5.273, 0.718, 17.481], [6.764, 6.869, 16.869], [3.386, 7.21, 16.877], [10.651, 3.304, 18.5], [3.551, 7.541, 22.199], [5.3, 1.144, 22.623], [1.806, 2.15, 18.649], [10.515, 7.226, 16.691], [10.55, 0.818, 20.811], [3.707, 3.382, 14.323], [6.902, 6.2, 12.951], [5.301, 6.394, 22.624], [6.592, 6.936, 14.78], [7.05, 8.79, 20.615], [10.55, 3.542, 20.617], [8.766, 9.875, 18.949], [6.913, 8.379, 18.535], [1.945, 0.662, 17.074], [7.052, 7.54, 22.199], [1.639, 7.385, 18.723], [10.474, 4.715, 17.088], [5.296, 3.585, 22.572], [8.797, 3.587, 22.574], [2.418, 5.925, 11.448], [7.051, 0.818, 20.812], [5.382, 4.636, 18.926], [8.803, 6.394, 22.624], [5.3, -0.296, 21.099], [8.517, 6.24, 15.04], [3.661, 1.854, 17.013], [3.55, 3.541, 20.614], [3.596, 3.275, 18.521], [7.077, 3.313, 18.55], [1.799, -0.295, 21.096], [7.361, 4.195, 16.68], [5.3, 4.955, 21.1], [5.3, 8.835, 22.572], [8.799, -0.294, 21.099], [7.05, 3.54, 20.616], [5.295, 2.131, 18.907], [3.429, 8.427, 18.553], [1.798, 8.835, 22.57], [10.444, 9.835, 16.818], [8.657, 4.723, 18.941], [3.55, 8.789, 20.615], [10.55, 2.291, 22.2], [1.654, 5.997, 17.129], [1.8, 4.955, 21.1], [1.799, 6.394, 22.624], [5.418, 9.944, 19.009], [9.831, 8.44, 15.286], [7.924, 8.828, 14.684], [5.16, 4.244, 13.244], [5.052, 5.998, 17.502], [0.364, 2.084, 16.582], [2.407, 0.312, 15.167], [3.449, 8.85, 15.368], [0.675, 2.008, 13.892], [3.705, 9.809, 17.099], [9.264, 3.54, 14.784], [6.881, 3.577, 13.657], [5.441, 8.689, 14.887], [8.791, 5.041, 13.346], [8.833, 0.632, 17.381], [4.816, 4.708, 11.422], [2.551, 1.67, 13.629], [6.672, 5.808, 11.054], [3.771, 4.518, 16.879]]}, "run_times": ["melt and quench of 2 cells with the learned potential PET-MAD, 64 runs (162 atoms): 2,001 to 4,975 s each on 4 vCPUs (AMD EPYC, Intel Xeon).", "r²SCAN relaxation, 128 runs (162 atoms): 108 to 693 s each on 16 vCPUs (AMD EPYC, Intel Xeon).", "HSE06 single point, 4 runs (162 atoms): 415 to 692 s each on 16 vCPUs (AMD EPYC)."]}